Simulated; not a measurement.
{"formula": "Sr4PdIn", "space_group": "C2/c", "property": "magnetic ground state among collinear orders", "method": {"name": "r²SCAN", "program": "dft", "known_error": "On metals with no moment on V to Ni or in an f shell in our tests, it told rightly whether a magnet has a net moment or is an antiferromagnet in 4 of 7, gave moments to 7 of 18 that have no magnetic order, and made weak magnets' moments several times too large. Its competing phases and elements may have used any of our builds. Put on one zero, their energies agreed within 0.13 meV per atom in nine of ten, but about one magnetic run in fifty ended in another state."}, "notes": ["The polarisation is averaged over about 0.1 eV."], "caution": "Some of these results are doubtful; see the notes after them.", "values": {"magnetic_order": "ferromagnetic", "kind_of_order_is_decided_in_this_method": false, "net_moment_μB_per_formula_unit": 0.45, "magnetisation_T": 0.023, "spin_polarisation_at_fermi_level_percent": 11, "list_of_orders": [{"order": "parallel spins", "energy_meV_per_magnetic_atom": 0}, {"order": "no moments", "energy_meV_per_magnetic_atom": 21}]}, "structure": {"cell": {"a": 10.118, "b": 14.905, "c": 7.172, "beta": 121.21}, "sites": [["Sr", "8f", 0.1189, 0.1745, 0.085], ["Sr", "8f", 0.2113, 0.4397, 0.2874], ["Pd", "4e", 0, 0.0042, 0.25], ["In", "4e", 0, 0.6354, 0.25]], "relaxed_in": "r²SCAN", "starting_structure": "a calculated one from the Alexandria database"}, "ground_state": {"method": "r²SCAN", "program": "dft", "energy_above_hull_meV_per_atom": 63}, "notes_on_the_results": {"notes": ["By their coarse meshes of k-points, the list's energies can be several meV off.", "The magnetic order is undecided, since no order with opposed spins was tried. The values are for parallel spins. The moment lies between the atoms. DFT often gives a metal weak moments that the real one lacks, so this one's may not be real.", "This is the lowest state found from two collinear starts. The list's distances and energies, per Pd, are from rougher runs with fewer k-points, on the structure relaxed from parallel spins. With the two compared states relaxed and with the full k-points, the best other state lies 18.0 meV per Pd higher. Most of the moment lies outside the spheres of the atoms that count as magnetic, so these energies aren't couplings between those atoms' spins."]}}